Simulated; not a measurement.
{"formula": "Y13Co2", "space_group": "P-1", "property": "orbital make-up of the electronic states", "method": {"name": "r²SCAN, with Löwdin's projections of the states", "program": "our DFT code", "known_error": "In our tests on 61 crystals, our DFT code and VASP agreed within 0.05 eV on a centre and 1 point on a share nine times in ten, but another choice of orbitals often changes a share by 10 to 60% of itself, and typically moves a centre by 0.1 eV, or by 0.3 for an early metal's d and 0.7 for a metal's p."}, "notes": ["Our DFT code projects the states on free atoms' orbitals, made orthogonal by Löwdin's method, and our own script averages over energy, so counts and shares are approximate.", "A shell's centre is the mean energy of the middle 80% of its filled states, over all its element's atoms, and its marks are the means around their 10% and 90% points. Its count includes its share of the bonds, so a formally empty shell has one too.", "Energies are from the Fermi level, and states are counted down to −12 eV, or −17 for Y 4d. A shell may have gaps between its marks, so its centre is a mean and needn't be a level. Weight in a distant band can pull a mark far out, and the centre too.", "Densities of states are of both spins, and are converged to about 5%, except beside narrow peaks and in dips. Those at the Fermi level are averaged over about 0.1 eV, so beside a steep edge they take in its tail.", "The rest of the states lies in shells that aren't named, such as most elements' outer s, or in no orbital, as between the atoms. Most metals' empty p shells aren't projected on, so their neighbours' counts and shares take in part of that weight.", "The d shell of Y is wide enough to take in part of the neighbours' states, so its weight in the filled states and at the Fermi level can be too high.", "The remaining notes are on the crystal's structure and ground state.", "r²SCAN puts the magnetic metals Cr, Fe and Co too low in energy beside many of their compounds, so one that has been made can seem unstable, most of all where that element is among its competing phases.", "r²SCAN can give a metal moments that are too large, or that the real one lacks, and can choose the wrong order."], "values": {"filled_shells": {"Y 4d": {"electrons_per_atom": 2.0, "centre_eV": -1.24, "lower_mark_eV": -2.4, "upper_mark_eV": -0.2}, "Co 3d": {"electrons_per_atom": 8.0, "centre_eV": -1.93, "lower_mark_eV": -2.2, "upper_mark_eV": -1.4}}, "states_at_the_fermi_level_per_eV_per_atom": 1.02, "mean_states_per_eV_per_atom_in_ranges_from_the_fermi_level": {"−1.5 to 0 eV": 0.93, "−0.3 to 0 eV": 0.95, "0 to 0.3 eV": 1.23, "0 to 1.5 eV": 1.47}, "shares_at_the_fermi_level_percent": {"Y 4d": 80, "Co 3d": 5, "the rest": 15}, "states_at_the_fermi_level_per_eV_per_atom_of_its_element": {"Y 4d": 0.94, "Co 3d": 0.42}}, "structure": {"cell": {"a": 6.374, "b": 8.176, "c": 9.793, "alpha": 65.13, "beta": 84.56, "gamma": 82.48}, "sites": [["Y", "1a", 0, 0, 0], ["Y", "2i", 0.0647, 0.8426, 0.6891], ["Y", "2i", 0.1629, 0.6832, 0.3878], ["Y", "2i", 0.2272, 0.5428, 0.071], ["Y", "2i", 0.3107, 0.387, 0.7742], ["Y", "2i", 0.3974, 0.2299, 0.4536], ["Y", "2i", 0.4577, 0.0801, 0.1526], ["Co", "2i", 0.1951, 0.119, 0.721]], "relaxed_in": "r²SCAN", "starting_structure": "a calculated one from the Alexandria database"}, "ground_state": {"method": "r²SCAN", "program": "our DFT code", "energy_above_hull_meV_per_atom": 57, "magnetic_order": "antiferromagnetic"}, "notes_on_the_results": {"notes": ["Within 1.5 eV of the Fermi level the density of states, per eV and atom and averaged over about 0.1 eV, is highest (1.77) at +1.10 eV. Within 1.5 eV of the Fermi level it is lowest (0.76) at −0.80 eV."]}, "run_times": {"this_property": ["Our DFT code, r²SCAN single point with density of states (30 atoms, 4×4×4 k-mesh, 392-point k-mesh for the density of states, spin-polarised): 22 min on 16 vCPUs (AMD EPYC)."]}}